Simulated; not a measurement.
{"formula": "AcSiI", "space_group": "P-3m1", "property": "band gap", "method": {"name": "HSE06, without phonons or spin–orbit coupling, but for the values that name the coupling", "program": "dft", "known_error": "In our tests HSE06 closed several narrow gaps, of up to 0.3 eV, and an optical one of 0.75 eV. A zero can also be false where the real crystal has a lower symmetry."}, "notes": ["The calculation keeps the crystal's symmetry, so it could miss a gap that needs orbitals or charges to order, or atoms to pair."], "values": {"band_gap_eV": 0.0, "band_gap_with_spin_orbit_eV": 0.0}, "structure": {"cell": {"a": 4.337, "c": 12.176}, "sites": [["Ac", "2c", 0, 0, 0.1755], ["Si", "2d", "1/3", "2/3", 0.0052], ["I", "2d", "1/3", "2/3", 0.6388]], "relaxed_in": "r²SCAN+rVV10", "starting_structure": "a guess, made by putting other elements into another crystal's structure, and relaxing or resizing it with learned potentials"}, "ground_state": {"method": "r²SCAN+rVV10", "program": "dft", "energy_above_hull_meV_per_atom": 2, "band_gap_eV": 0.0, "band_gap_with_spin_orbit_eV": 0.0, "magnetic_order": "none"}, "notes_on_the_results": {"notes": ["When HSE06 is made self-consistent with spin–orbit coupling, there is still no gap."]}, "run_times": {"this_property": ["HSE06 single point with band energies (6 atoms, 72 k-points, bands at 5 k-points): 26 s on 16 vCPUs (Intel Xeon).", "r²SCAN+SOC single point with band energies (6 atoms, 144 k-points, with a search for the band edges over many further k-points): 2.9 min on 16 vCPUs (Intel Xeon).", "HSE06+SOC single point with band energies (6 atoms, 72 k-points, bands at 1 k-point): 7.2 min on 32 vCPUs (Intel Xeon).", "r²SCAN single point, 2 runs (6 atoms): 10 s (54 k-points) and 47 s (576 k-points) on 4 vCPUs (Intel Xeon).", "r²SCAN single point with band energies (6 atoms, 243 k-points, bands at 139 k-points): 62 s on 4 vCPUs (Intel Xeon).", "Together these used 4.9 vCPU-hours."]}}